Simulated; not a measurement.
{"formula": "BaSO4", "space_group": "Pnma", "property": "the elastic constants, and the bulk, shear and Young's moduli", "method": {"name": "small strains, starting from the crystal as relaxed in AM05", "program": "VASP 6.6.1", "run_in": "AM05", "as_run": ["VASP strained the relaxed crystal, in AM05."], "by_quantity": ["elastic constant C₁₁, elastic constant C₁₂, elastic constant C₁₃, elastic constant C₃₃, elastic constant C₄₄, elastic constant C₆₆: AM05; from a calculation that gave no moduli"], "in_general": "The cell is strained slightly along each independent direction, its atoms are relaxed, and the elastic constants are read from the stresses, in the ground state's own method and magnetic order. The moduli are Hill's means for a dense polycrystal at 0 K. They say how a perfect crystal gives at first, and nothing of when it yields or breaks. Our DFT code, VASP or ABINIT gives the forces and stresses, and our own scripts fit the constants to them. Outside our DFT code they also relax the atoms, and they correct VASP's stress for its cutoff."}, "notes": ["VASP strained the relaxed crystal, in AM05."], "structure": {"cell": {"a": 8.906, "b": 5.476, "c": 7.188}, "sites": [["Ba", "4c", 0.1856, 0.25, 0.1562], ["S", "4c", 0.062, 0.25, 0.6903], ["O", "4c", 0.1821, 0.25, 0.547], ["O", "4c", 0.41, 0.25, 0.8909], ["O", "8d", 0.0808, 0.0288, 0.8112]], "relaxed_in": "AM05", "starting_structure": "a measured one from the Crystallography Open Database"}, "values": {"bulk_modulus_in_GPa": null, "shear_modulus_in_GPa": null, "Young's_modulus_in_GPa": null}, "notes_on_the_results": {"notes": ["Elastic constants in GPa (atoms relaxed under strains of about 1%, x along a and y in the plane of a and b): C₁₁ = 86.4, C₁₂ = 41.3, C₁₃ = 35.2, C₂₂ = 71.0, C₂₃ = 30.6, C₃₃ = 96.0, C₄₄ = −2.0, C₅₅ = 26.4, C₆₆ = 17.4.", "The crystal is mechanically unstable, and has no moduli: the strain ε₄ lowers its energy."], "on_the_method": {"caveats": ["The crystal is mechanically unstable, and has no moduli: the strain ε₄ lowers its energy."]}}, "run_times": {"this_calculation": ["The learned potential PET-OMat, finite-difference Hessian to precondition DFT's relaxation, 7 runs (24 atoms): 9 to 18 s each on 4 vCPUs (Intel Xeon), summing to 88 s.", "VASP, AM05 relaxation in a fixed cell for the elastic constants, 7 runs (24 atoms, 48 k-points): from 3.2 min (3 steps) to 12 min (10 steps) on 32 vCPUs, summing to 44 min.", "Together these used 24 vCPU-hours."]}}